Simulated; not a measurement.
{"formula": "CaCuMg14O16", "space_group": "Pmmm", "property": "refractive index and optical absorption", "method": {"name": "r²SCAN by independent particles, moved to HSE06's gap, without excitons, local fields, phonons or spin–orbit coupling", "program": "dft", "known_error": "We have no test on magnets, and in our tests on 54 other crystals with direct gaps over 1.2 eV, it missed the refractive index measured below the gap by 3% on average."}, "notes": ["The onsets share the error of HSE06's gap. In our tests on nine magnetic oxides of copper, HSE06's gap was always wider than the measured one, by 1.4 eV on average.", "The remaining notes are on the crystal's structure and ground state.", "r²SCAN can choose the wrong magnetic order, or give one to a crystal that really has none."], "caution": "Some of these results are doubtful; see the notes after them.", "structure": {"cell": {"a": 4.269, "b": 8.41, "c": 8.581}, "sites": [["Ca", "1a", 0, 0, 0], ["Cu", "1e", 0, 0.5, 0], ["Mg", "1c", 0, 0, 0.5], ["Mg", "1g", 0, 0.5, 0.5], ["Mg", "2o", 0.5, 0.2577, 0], ["Mg", "2p", 0.5, 0.251, 0.5], ["Mg", "2s", 0.5, 0, 0.2563], ["Mg", "2t", 0.5, 0.5, 0.2515], ["Mg", "4u", 0, 0.2552, 0.2553], ["O", "1b", 0.5, 0, 0], ["O", "1d", 0.5, 0, 0.5], ["O", "1f", 0.5, 0.5, 0], ["O", "1h", 0.5, 0.5, 0.5], ["O", "2m", 0, 0.2682, 0], ["O", "2n", 0, 0.2501, 0.5], ["O", "2q", 0, 0, 0.2625], ["O", "2r", 0, 0.5, 0.2631], ["O", "4v", 0.5, 0.2501, 0.249]], "relaxed_in": "r²SCAN", "starting_structure": "a calculated one from the Materials Project"}, "values": {"refractive_index_at_long_wavelengths": 1.71, "electronic_permittivity": 2.93, "refractive_index_at_589_nm": 1.74, "refractive_index_at_589_nm_by_polarisation": {"along a": 1.81, "along b": 1.71, "along c": 1.68}, "birefringence_at_long_wavelengths": 0.094, "birefringence_at_589_nm": 0.128, "abbe_number": 31, "onset_of_direct_absorption_at_1_per_μm_eV": 3.44, "onset_above_band_gap_eV": 0.03, "onset_of_direct_absorption_at_10_per_μm_eV": 3.52, "direct_absorption_at_589_nm_per_μm": 0, "efficiency_of_an_ideal_solar_cell_0.5_μm_thick_by_direct_absorption_percent": 0.9}, "ground_state": {"method": "r²SCAN", "program": "dft", "energy_above_hull_meV_per_atom": 48, "magnetic_order": "antiferromagnetic"}, "notes_on_the_results": {"notes": ["Every transition is moved up by 2.45 eV, which makes the least direct gap 3.44 eV, as in HSE06. The band gap in HSE06 is 3.41 eV, and without phonons nothing is absorbed between the two. The calculated cell, of 64 atoms, is nearly 32 copies of a smaller one, whose bands it folds together, so the least direct gap here may be an indirect gap of that smaller cell.", "The transition across r²SCAN's least direct gap is forbidden or nearly so: its Kane energy 2|p|²/m is under 0.01 eV. No transition at that point up to 3.0 eV higher has a mean Kane energy of 1 eV. But absorption is strong just above that gap, so the transition across the least direct gap doesn't describe the edge.", "Some polarisation reaches 1 per μm at 3.44 eV, but from 3.69 to 4.01 eV none does, and only at 5.20 eV do they all. By axis, it is first reached at 3.44 eV along a, 3.48 eV along b and 5.20 eV along c. In between, the strongest absorption falls back to 0.00 per μm, at 3.80 eV.", "Up to 10 eV, the mean ε₂, smoothed by 0.1 eV, has peaks of 0.79 at 3.6 eV, 1.1 at 4.4 eV and 0.35 at 6.9 eV.", "The shift exceeds the gap that it corrects, so the strength of the absorption near the edge is uncertain. Where that absorption is strong, the index is uncertain too, even at long wavelengths. In a magnet one shift for all transitions is crude, and those within an ion's own shell, which colour many such crystals, are missing.", "A weaker band lies below the main absorption, and the onset at 1 per μm may be either's.", "The remaining notes are on the crystal's structure and ground state.", "Learned potentials relaxed some other structures of this formula and put them higher, and DFT didn't calculate them, so one may still be lower.", "Without a U, the gap in r²SCAN of a compound with moments on an open d shell can be several times too narrow."]}, "run_times": {"this_property": ["HSE06 single point with band energies (64 atoms, 2×2×2 k-mesh, bands at 1 k-point, spin-polarised): 60 s on 32 vCPUs (AMD EPYC).", "r²SCAN single point with independent-particle optics (64 atoms, 81 k-points, 427 bands, k·p interpolation between the k-points, spin-polarised): 3.8 min on 16 vCPUs (AMD EPYC).", "r²SCAN single point with independent-particle optics (64 atoms, 81 k-points, 1 k-point for the optics, 86 empty bands, spin-polarised): 82 s on 16 vCPUs (AMD EPYC).", "Together these used 1.9 vCPU-hours."]}}